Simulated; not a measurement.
{"material": "amorphous Sb₁₈Ga₈Te₇₄", "family": "selector and phase-change alloys", "design": {"base": "Te", "second": "Sb", "second_percent": 18, "third": "Ga", "third_percent": 8, "fourth": null, "fourth_percent": 0}, "nominal_atomic_percent": {"Ga": 8.0, "Sb": 18.0, "Te": 74.0}, "method": "A learned potential (a NEP) cooled 6 melts of about 100 atoms (starting temperature 1200 K) at 0.7 to 2.1 K/ps, under 0.3 GPa, and another, PET-MAD, annealed them. r²SCAN+rVV10 then relaxed each glass's atoms and volume at 0 K. The melts were cooled under a load, which was chosen to bring six trial glasses near their measured densities. So fast a quench leaves more disorder than a real glass has, and the composition may really crystallise or unmix. The cells were relaxed in r²SCAN+rVV10 at one k-point, without spin, first by VASP and then more tightly by our DFT code, which moved a cell's atoms by up to 1.26 Å. The density, the neighbours, the spectrum and HSE06's levels are our DFT code's, of the cells as it left them. The moduli, the formation energy and any dielectric constant are VASP's, of the cells as VASP had left them. A cell counts as relaxed if no force is over 0.15 eV/Å. A learned potential proposes how the ions follow a strain or a field, and directions in which it slides are pinned. That can leave one cell's modulus a fifth too high. The moduli are Voigt's averages, an upper bound. Neighbours are counted within 0.4 Å of the sum of their covalent radii but not across four-membered rings, and their means are over the atoms. The mean bond length averages each kind of bond's median. The formation energy is from the elements' crystals and molecules, whose runs had their own cutoff and k-meshes, with no correction. The electrons' responses are plain r²SCAN's. The spectrum is our DFT code's, of independent electrons on a 2×2×2 mesh, with the empty bands raised by HSE06's shift. Tauc's line is fitted where α is 100,000 to 400,000 per cm. The index is at 1550 nm, from that spectrum alone. The index leaves out the defects' absorption, below the Tauc gap or under 0.25 eV in r²SCAN. A nearly gapless cell's index can be a fifth from the others'. The gap between a cell's HSE06 levels is left out where its gap at Γ in r²SCAN+rVV10 is under 0.25 eV, as such a cell may have a lower state with spin. In plain r²SCAN the mean gap of the cells whose HSE06 gaps are given is 0.38 eV at Γ, but 0.26 eV on the spectrum's mesh, so a gap at Γ can overstate a cell's band gap.", "check_against_measurements": {"summary": "Against measurements on chalcogenide films and glasses, this method's mean error, and its root-mean-square error in a change, were: density 3% low and 4% (32 cases, and 1 with no value); Young's modulus 14% low and 20% (32 cases); index 7% high and 11% (18 cases); dielectric constant κ 4% high and 24% (8 cases, and 2 with no value); Tauc gap 22% low and 29% (27 cases). Over amorphous materials of all sorts, they were 1% high and 2% for 50 bond lengths, and 1% high and 13% for 53 coordination numbers. Between like materials the Tauc gap did no better than predicting no change. There were too few cases to judge dielectric constant κ. No formation energy or thermal conductivity was compared. The check didn't have our DFT code's relaxation, spectra and levels, so the errors with those are untested.", "properties": {"density": {"bar": "met", "least_change_taken_as_resolved": "10%"}, "Young's modulus": {"bar": "missed, with an error in a change of 20%, against a bar of 13% and 44% for predicting no change", "least_change_taken_as_resolved": "22%"}, "refractive index": {"bar": "missed, with an error in a change of 11%, against a bar of 3.5% and 22% for predicting no change", "least_change_taken_as_resolved": "13%"}, "mean bond length": {"bar": "missed, with an error in a change of 2.7% among films, against a bar of 2% and 22% for predicting no change", "least_change_taken_as_resolved": "4%"}, "mean coordination number": {"bar": "missed, with an error in a change of 13% (15% among films), against a bar of 10% and 69% for predicting no change", "least_change_taken_as_resolved": "17%"}}, "failed": {"Tauc gap, between like materials": "an error in a change of 29%, against a bar of 9% and 24% for predicting no change"}}, "density_g_per_cm3": {"mean": 5.739, "standard_error": 0.025, "cells": 6}, "youngs_modulus_gpa": null, "refractive_index": {"mean": 4.669, "standard_error": 0.083, "cells": 6}, "tauc_gap_ev": {"mean": 0.62, "standard_error": 0.047, "cells": 6}, "mean_coordination": {"mean": 2.64, "standard_error": 0.032, "cells": 6}, "mean_bond_length_angstrom": {"mean": 2.818, "standard_error": 0.007, "cells": 6}, "formation_energy_ev_per_atom": {"mean": -0.022, "standard_error": 0.003, "cells": 6}, "reuss_lower_bound_on_youngs_modulus_gpa": null, "neighbours": {"Ga": {"Sb": {"number": 0.021, "median_distance_angstrom": 2.687}, "Te": {"number": 3.979, "median_distance_angstrom": 2.642}}, "Sb": {"Te": {"number": 3.407, "median_distance_angstrom": 2.902}}, "Te": {"Ga": {"number": 0.43, "median_distance_angstrom": 2.642}, "Sb": {"number": 0.829, "median_distance_angstrom": 2.902}, "Te": {"number": 1.045, "median_distance_angstrom": 2.83}}}, "spectrum": {"note": "Near and below the gap it includes the defect states that so fast a quench leaves. There one cell's transition can dominate, and so coarse a mesh can exaggerate it. Points that those lowest transitions dominate are left out.", "photon_energy_ev": [0.1, 1.1, 1.6, 2.1, 2.6, 3.1, 3.6], "epsilon_2": [0.0, 8.41, 14.789, 19.044, 19.863, 17.363, 13.935]}, "each_cells_hse06_gap_between_levels_at_gamma_ev": [0.454, 0.677, null, 0.511, 0.467, 0.787], "hse06_shift_of_the_spectrum_ev": 0.277, "each_cells_refractive_index": [4.434, 4.916, 4.771, 4.698, 4.807, 4.44], "notes_on_the_results": {"why_null": "Values of youngs_modulus_gpa and reuss_lower_bound_on_youngs_modulus_gpa that aren't known to be sound are left out.", "remarks": ["1 of the 6 melts showed Bragg peaks at first, and ended amorphous only when cooled again, faster.", "Cell 1 gave no response to a field. As VASP had left it, its gap in r²SCAN is under 0.25 eV, which is too narrow for a finite field.", "Cell 2 gave no response to a field. As VASP had left it, its electrons didn't converge along every axis, and its response is left out.", "Cell 3 gave no response to a field. As VASP had left it, its gap in r²SCAN is under 0.25 eV, which is too narrow for a finite field.", "Cell 4 gave no response to a field. As VASP had left it, its Born charges missed their sum rule by over 0.1 e an atom, as a stalled run's can, and it is left out.", "HSE06's highest filled and lowest empty levels at Γ may be a defect's.", "HSE06's shift is how much further apart it puts the six levels on each side of the gap, on average, than r²SCAN does.", "Tauc's line is fitted to the cells' mean r²SCAN spectrum of independent electrons, raised by HSE06's shift, where α is 100,000 to 400,000 cm⁻¹.", "The cells that have a spectrum have a mean density of 5.739 g/cm³.", "These cells' mean spectrum absorbs at the index's wavelength (α is about 50,000 cm⁻¹), so that figure is the real part."]}, "run_times": ["melt and quench on a learned NEP in LAMMPS, and an anneal on PET-MAD-S 1.6, 6 runs (100 atoms): 791 to 1,345 s each on 4 vCPUs (AMD EPYC).", "r²SCAN+rVV10 relaxation in our DFT code, 6 runs (100 atoms): 98 to 408 s each on 8 vCPUs (AMD EPYC).", "r²SCAN optical spectrum and HSE06 levels in our DFT code, 6 runs (100 atoms): 155 to 170 s each on 16 vCPUs (AMD EPYC)."]}